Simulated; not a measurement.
{"formula": "Sr3Cu2O6", "space_group": "I4/mmm", "property": "magnetic moments under pressure", "method": {"name": "r²SCAN, from cells of slightly less and more volume with the shape and atoms relaxed, at 0 K", "program": "dft", "known_error": "In our tests of r²SCAN on three strongly magnetic metals, the net moment's fall with pressure was within 12% of the measured one in two of them, but three times too small in YFe₂, and in 29 crystals whose d ln m/d ln V was 1 or more, another meta-GGA found no magnetic order in half, and typically differed by a factor of two in the rest."}, "notes": ["The remaining notes are on the crystal's structure and ground state.", "Without a U, r²SCAN can turn an insulating oxide or halide with moments into a metal.", "r²SCAN can give a metal moments that are too large, or that the real one lacks, and can choose the wrong order."], "structure": {"cell": {"a": 3.844, "c": 19.873}, "sites": [["Sr", "2a", 0, 0, 0], ["Sr", "4e", 0, 0, 0.1791], ["Cu", "4e", 0, 0, 0.401], ["O", "4e", 0, 0, 0.3035], ["O", "8g", 0, 0.5, 0.0861]], "relaxed_in": "r²SCAN", "starting_structure": "a calculated one from the Alexandria database"}, "values": {"log_moment_slope_with_log_volume": 0.77, "hydrostatic_bulk_modulus_GPa": 117}, "ground_state": {"method": "r²SCAN", "program": "dft", "energy_above_hull_meV_per_atom": 62, "magnetic_order": "antiferromagnetic"}, "notes_on_the_results": {"notes": ["With 2% less and more volume (steps of 0.02 in ln V), and the shape and atoms relaxed, in the same magnetic order, the pressure changes by +2.45 and −2.23 GPa, which is a bulk modulus of 117 GPa. Each 1% of volume changes a by 0.30% and c by 0.40%.", "The integral of the spin density's size, which is 0.25 μB per atom, changes by −1.64% when squeezed and by +1.46% when stretched, so d ln m/d ln V is 0.77."]}, "run_times": {"this_property": ["r²SCAN relaxation in a fixed cell, 6 runs (22 atoms, 320 k-points, spin-polarised): from 34 s (2 steps) to 48 s (4 steps) on 16 vCPUs (AMD EPYC), summing to 4.1 min."]}}